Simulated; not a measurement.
{"formula": "Ca2LaAg3", "space_group": "P4/mmm", "property": "Bader charges", "method": {"name": "r²SCAN, with Bader's analysis of the density", "program": "our DFT code", "known_error": "In our tests on over 100 crystals, our DFT code's and VASP's mean charges of an element differed by 0.01 e in the median, and by about 0.3 e at most, in perchlorates, where our DFT code's match a calculation with all the electrons."}, "notes": ["A Bader charge is not an oxidation state: in a salt it's usually smaller, and in an alloy it also counts how the atoms share the space.", "Our own script averages the atoms' charges, and gives any maximum of the density on a bond between two like atoms of a non-metal or metalloid to those atoms.", "Electrons between the atoms, as in an electride, count as an atom's unless the density has a maximum there."], "values": {"mean_charges_e": {"Ca": 1.34, "La": 1.3, "Ag": -1.32}, "mean_basin_volumes_Å3": {"Ca": 15.3, "La": 24.6, "Ag": 33.5}}, "structure": {"cell": {"a": 3.72, "c": 11.255}, "sites": [["Ca", "2g", 0, 0, 0.3371], ["La", "1a", 0, 0, 0], ["Ag", "1d", 0.5, 0.5, 0.5], ["Ag", "2h", 0.5, 0.5, 0.1733]], "relaxed_in": "r²SCAN", "starting_structure": "a calculated one from the Alexandria database"}, "ground_state": {"method": "r²SCAN", "program": "our DFT code", "energy_above_hull_meV_per_atom": 28, "magnetic_order": "none"}, "run_times": {"this_property": ["Our DFT code, r²SCAN single point with Bader charges (6 atoms, 588 k-points): 15 s on 4 vCPUs (AMD EPYC)."]}}